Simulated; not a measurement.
{"formula": "Pd2AlSn", "space_group": "P4/mmm", "property": "Mössbauer parameters", "of": {"nucleus": "119Sn"}, "method": {"name": "r²SCAN", "program": "dft", "known_error": "In our tests its isomer shifts missed 27 measured ones by 0.12 mm/s on average, and its splittings were typically a quarter off, and too large for tin(II)."}, "notes": ["The parameters are for atoms at rest. Velocities are for the γ ray of 23.87 keV. The splitting has the sign of eQVzz, for the excited level's tabulated quadrupole moment Q of −132 mb (Stone, IAEA, INDC(NDS)-0833, 2021).", "The isomer shift is against CaSnO₃ or SnO₂, from the density at the nucleus by a straight line that is fitted to the measured shifts of 27 sites. How well it ranks similar crystals hasn't been tested.", "Spin–orbit coupling is left out, which can move the gradients at and beside Sn. In our tests it moved some heavy elements' by next to nothing, and Bi's in Bi₂Se₃ by over half."], "values": {"sites": {"Sn": {"isomer_shift_mm_per_s": 2.08, "quadrupole_splitting_mm_per_s": 0.49, "Vzz_1e21_V_per_m2": -5.92, "asymmetry": 0, "Vzz_axis": "along c"}}}, "structure": {"cell": {"a": 3.113, "c": 6.751}, "sites": [["Pd", "2g", 0, 0, 0.212], ["Al", "1c", 0.5, 0.5, 0], ["Sn", "1d", 0.5, 0.5, 0.5]], "relaxed_in": "r²SCAN", "starting_structure": "a calculated one from the Alexandria database"}, "ground_state": {"method": "r²SCAN", "program": "dft", "energy_above_hull_meV_per_atom": 112, "magnetic_order": "none"}, "notes_on_the_results": {"notes": ["By Löwdin's projections, Sn's valence shell holds 1.42 s and 2.64 p electrons, of which the p orbital along the axis of Vzz holds 0.96 electrons, and the two across it 0.84 each on average. These counts move charge from anions to cations, so they compare only between sites with like neighbours, and to about 0.03 electron. In our tests an imbalance of under 0.2 electron followed the gradient poorly. In a few test crystals an s electron was worth about +3.6 mm/s of shift, and a p electron −0.4."]}, "run_times": {"this_property": ["r²SCAN single point with electric field gradients (4 atoms, 15,000 k-points): 7 s on 16 vCPUs (AMD EPYC).", "r²SCAN single point with electric field gradients (4 atoms, 5,776 k-points): 45 s on 4 vCPUs (Intel Xeon).", "r²SCAN single point (4 atoms, 3,150 k-points): 27 s on 4 vCPUs (Intel Xeon).", "Together these used 6.7 vCPU-minutes."]}}